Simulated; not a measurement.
{"formula": "Ga5Sn4", "space_group": "I4/mmm", "property": "orbital make-up of the electronic states", "method": {"name": "r²SCAN, with Löwdin's projections of the states", "program": "our DFT code", "known_error": "In our tests on 61 crystals, our DFT code and VASP agreed within 0.05 eV on a centre and 1 point on a share nine times in ten, but another choice of orbitals often changes a share by 10 to 60% of itself, and typically moves a centre by 0.1 eV, or by 0.3 for an early metal's d and 0.7 for a metal's p."}, "notes": ["Our DFT code projects the states on free atoms' orbitals, made orthogonal by Löwdin's method, and our own script averages over energy, so counts and shares are approximate.", "A shell's centre is the mean energy of the middle 80% of its filled states, over all its element's atoms, and its marks are the means around their 10% and 90% points. Its count includes its share of the bonds, so a formally empty shell has one too.", "Energies are from the Fermi level, and states are counted down to −17 eV. A shell may have gaps between its marks, so its centre is a mean and needn't be a level. Weight in a distant band can pull a mark far out, and the centre too.", "Densities of states are of both spins, and are converged to about 5%, except beside narrow peaks and in dips. Those at the Fermi level are averaged over about 0.1 eV, so beside a steep edge they take in its tail.", "The rest of the states lies in shells that aren't named, such as most elements' outer s, or in no orbital, as between the atoms.", "These states are calculated without spin–orbit coupling, which would split Sn 5p.", "The remaining notes are on the crystal's structure and ground state.", "r²SCAN puts grey tin, the reference for Sn, about 0.1 eV per atom too far below white tin, the metal (against the real difference in Mehl et al., arXiv:2010.07168). So a metal's formation energy can be about 0.1 eV too high for each Sn atom, as our fit to measured intermetallics also finds, with a wide scatter. That changes its energy above the hull only where elemental Sn is a competing phase."], "values": {"filled_shells": {"Ga 4s": {"electrons_per_atom": 1.4, "centre_eV": -5.06, "lower_mark_eV": -9.6, "upper_mark_eV": -1.1}, "Ga 4p": {"electrons_per_atom": 1.7, "centre_eV": -4.25, "lower_mark_eV": -9.4, "upper_mark_eV": -0.7}, "Sn 5s": {"electrons_per_atom": 1.6, "centre_eV": -6.45, "lower_mark_eV": -10.2, "upper_mark_eV": -1.8}, "Sn 5p": {"electrons_per_atom": 2.2, "centre_eV": -3.53, "lower_mark_eV": -8.4, "upper_mark_eV": -0.6}}, "states_at_the_fermi_level_per_eV_per_atom": 0.4, "mean_states_per_eV_per_atom_in_ranges_from_the_fermi_level": {"−1.5 to 0 eV": 0.43, "−0.3 to 0 eV": 0.44, "0 to 0.3 eV": 0.44, "0 to 1.5 eV": 0.45}, "shares_at_the_fermi_level_percent": {"Sn 5p": 39, "Ga 4p": 34, "Ga 4s": 15, "Sn 5s": 9, "the rest": 3}, "states_at_the_fermi_level_per_eV_per_atom_of_its_element": {"Ga 4s": 0.11, "Ga 4p": 0.25, "Sn 5s": 0.084, "Sn 5p": 0.35}}, "structure": {"cell": {"a": 9.956, "c": 4.057}, "sites": [["Ga", "2a", 0, 0, 0], ["Ga", "8h", 0.3425, 0.3425, 0], ["Sn", "8i", 0.3162, 0, 0]], "relaxed_in": "r²SCAN", "starting_structure": "a calculated one from the Alexandria database"}, "ground_state": {"method": "r²SCAN", "program": "our DFT code", "energy_above_hull_meV_per_atom": 216, "magnetic_order": "none"}, "notes_on_the_results": {"notes": ["Within 1.5 eV of the Fermi level the density of states, per eV and atom and averaged over about 0.1 eV, is highest (0.48) at +0.75 eV. Within 1.5 eV of the Fermi level it is lowest (0.40) at −0.45 eV."]}, "run_times": {"this_property": ["Our DFT code, r²SCAN single point with density of states (9 atoms, 10×10×10 k-mesh, 18×18×18 k-mesh for the density of states): 51 s on 16 vCPUs (Intel Xeon)."]}}